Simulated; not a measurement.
{"formula": "CuAu14In", "space_group": "Amm2", "property": "Mössbauer parameters", "of": {"nucleus": "197Au"}, "method": {"name": "r²SCAN", "program": "dft", "known_error": "Those of linear gold(I) were 11 to 38% too small, and those of square-planar gold(III) up to 1.9 mm/s off, most of all where the measured one is near zero."}, "notes": ["Spin–orbit coupling is left out, which can move the gradients at and beside Au and In. In our tests it moved some heavy elements' by next to nothing, and Bi's in Bi₂Se₃ by over half."], "caution": "Some of these results are doubtful; see the notes after them.", "structure": {"cell": {"a": 9.507, "b": 5.87, "c": 9.991}, "sites": [["Cu", "2a", 0, 0, 0], ["Au", "2b", 0.5, 0, 0.1587], ["Au", "2b", 0.5, 0, 0.6592], ["Au", "4c", 0.2444, 0, 0.8307], ["Au", "4c", 0.2524, 0, 0.3294], ["Au", "4d", 0, 0.2476, 0.2499], ["Au", "4e", 0.5, 0.2485, 0.9104], ["Au", "8f", 0.2434, 0.246, 0.078], ["In", "2a", 0, 0, 0.4991]], "relaxed_in": "r²SCAN", "starting_structure": "a calculated one from the Alexandria database"}, "values": {"sites": {"Au1": {"isomer_shift_mm_per_s": null, "quadrupole_splitting_mm_per_s": 0.25, "Vzz_1e21_V_per_m2": 2.22, "asymmetry": 0.62, "Vzz_axis": "along a"}, "Au2": {"isomer_shift_mm_per_s": null, "quadrupole_splitting_mm_per_s": 0.38, "Vzz_1e21_V_per_m2": 3.61, "asymmetry": 0.09, "Vzz_axis": "along a"}, "Au3": {"isomer_shift_mm_per_s": null, "quadrupole_splitting_mm_per_s": 0.32, "Vzz_1e21_V_per_m2": 2.99, "asymmetry": 0.07, "Vzz_axis": "along its bonds to Au and Cu"}, "Au4": {"isomer_shift_mm_per_s": null, "quadrupole_splitting_mm_per_s": 0.46, "Vzz_1e21_V_per_m2": 4.27, "asymmetry": 0.31, "Vzz_axis": "along its bonds to Au and In"}, "Au5": {"isomer_shift_mm_per_s": null, "quadrupole_splitting_mm_per_s": 0.93, "Vzz_1e21_V_per_m2": 8.38, "asymmetry": 0.51, "Vzz_axis": "towards a neighbouring In"}, "Au6": {"isomer_shift_mm_per_s": null, "quadrupole_splitting_mm_per_s": -0.15, "Vzz_1e21_V_per_m2": -1.3, "asymmetry": 0.66, "Vzz_axis": "at 13° to its shortest bond (to Au)"}, "Au7": {"isomer_shift_mm_per_s": null, "quadrupole_splitting_mm_per_s": 0.58, "Vzz_1e21_V_per_m2": 5.2, "asymmetry": 0.59, "Vzz_axis": "at 44° to its shortest bond (to Cu)"}}}, "ground_state": {"method": "r²SCAN", "program": "dft", "energy_above_hull_meV_per_atom": 17, "magnetic_order": "none"}, "notes_on_the_results": {"notes": ["The parameters are for atoms at rest. Velocities are for the γ ray of 77.3 keV. The splitting has the sign of eQVzz, for the ground level's tabulated quadrupole moment Q of +547 mb (Stone, IAEA, INDC(NDS)-0833, 2021). A site's number counts its element's sites in the structure's order.", "At Au1 the isomer shift comes out as −0.53 mm/s.", "At Au1, a coarser mesh of k-points changes the quadrupole splitting by 0.05 mm/s.", "At Au2 the isomer shift comes out as −0.79 mm/s.", "At Au2, a coarser mesh of k-points changes the quadrupole splitting by 0.05 mm/s.", "At Au3 the isomer shift comes out as −0.85 mm/s.", "At Au3, a coarser mesh of k-points changes the quadrupole splitting by 0.05 mm/s.", "At Au4 the isomer shift comes out as −0.78 mm/s.", "At Au4, a coarser mesh of k-points changes the quadrupole splitting by 0.03 mm/s.", "At Au5 the isomer shift comes out as +0.09 mm/s.", "At Au5, a coarser mesh of k-points changes the quadrupole splitting by 0.08 mm/s.", "At Au6 the isomer shift comes out as −0.89 mm/s.", "At Au6, a coarser mesh of k-points changes the quadrupole splitting by 0.03 mm/s.", "At Au7 the isomer shift comes out as −0.30 mm/s.", "At Au7, a coarser mesh of k-points changes the quadrupole splitting by 0.05 mm/s.", "By Löwdin's projections in the DFT code, Au4's d orbitals hold 9.76 electrons, and dxy + dx²−y² − (dxz + dyz)/2 − dz² is +0.02, with z along the axis of Vzz; Au5's d orbitals hold 9.74 electrons, and dxy + dx²−y² − (dxz + dyz)/2 − dz² is +0.04, with z along the axis of Vzz; Au7's d orbitals hold 9.76 electrons, and dxy + dx²−y² − (dxz + dyz)/2 − dz² is +0.02, with z along the axis of Vzz. These counts move charge from anions to cations, so they compare only between sites with like neighbours, and to about 0.03 electron. A positive imbalance makes Vzz more positive, but uneven p orbitals, which aren't counted, often outweigh it.", "The isomer shift is against a source in Pt, from the density at the nucleus by a straight line that is fitted to the measured shifts of 12 sites. It misses those by nearly a fifth of their range, so the shift isn't given as a value."]}, "run_times": {"this_property": ["r²SCAN single point with electric field gradients (16 atoms, 847 k-points): 44 s on 16 vCPUs (Intel Xeon).", "r²SCAN single point with electric field gradients on a coarser k-mesh as a check (16 atoms, 336 k-points): 2.6 min on 4 vCPUs (Intel Xeon).", "r²SCAN single point (16 atoms, 768 k-points): 2.0 min on 16 vCPUs (Intel Xeon).", "Together these used 54 vCPU-minutes."]}}